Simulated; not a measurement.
{"formula": "LiTlMgBr4", "space_group": "P2_1/m", "property": "Bader charges", "method": {"name": "r²SCAN+rVV10, with Bader's analysis of the density", "program": "our DFT code", "known_error": "In our tests on over 100 crystals, our DFT code's and VASP's mean charges of an element differed by 0.01 e in the median, and by about 0.3 e at most, in perchlorates, where our DFT code's match a calculation with all the electrons."}, "notes": ["A Bader charge is not an oxidation state: in a salt it's usually smaller, and in an alloy it also counts how the atoms share the space.", "Our own script averages the atoms' charges, and gives any maximum of the density on a bond between two like atoms of a non-metal or metalloid to those atoms.", "The values leave out spin–orbit coupling.", "The remaining notes are on the crystal's structure and ground state.", "Without spin–orbit coupling, the gap in r²SCAN+rVV10 of a halide of Tl or Pb is typically about 10% too narrow.", "With spin–orbit coupling a gap in r²SCAN+rVV10 is usually too narrow, so it needn't be nearer the real one than the gap without."], "values": {"mean_charges_e": {"Li": 0.9, "Tl": 0.73, "Mg": 1.69, "Br": -0.83}, "mean_basin_volumes_Å3": {"Li": 3.9, "Tl": 32.2, "Mg": 6.5, "Br": 40.7}}, "structure": {"cell": {"a": 6.544, "b": 7.425, "c": 8.678, "beta": 102.93}, "sites": [["Li", "2e", 0.1937, 0.25, 0.3363], ["Tl", "2e", 0.2947, 0.25, 0.9317], ["Mg", "2e", 0.6999, 0.25, 0.3417], ["Br", "2e", 0.0134, 0.25, 0.5642], ["Br", "2e", 0.871, 0.25, 0.1072], ["Br", "4f", 0.4359, 0.0008, 0.2776]], "relaxed_in": "r²SCAN+rVV10", "starting_structure": "a calculated one from the Alexandria database"}, "ground_state": {"method": "r²SCAN+rVV10", "program": "our DFT code", "energy_above_hull_meV_per_atom": 85, "magnetic_order": "none"}, "run_times": {"this_property": ["Our DFT code, r²SCAN+rVV10 single point with Bader charges (14 atoms, 90 k-points): 12 s on 16 vCPUs (Intel Xeon)."]}}